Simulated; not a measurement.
{"material": "amorphous SiO₂/largely crystalline HfO₂ with an oxide layer of 75% Nb and 25% Mo", "family": "dipole layers between amorphous silica and largely crystalline hafnia", "design": {"dopant": "Mo", "codopant": "Nb", "share": 75}, "added_cations_1e14_per_cm2": {"Mo": 1.81, "Nb": 5.44}, "method": "Learned potentials made this structure. NEP89 quenched the two films, and PET-MAD relaxed them, and then, with every mass set to 25 u, melted the middle of the stack at 5000 K, held it at 3200 K for 4.5 ps, cooled it to 1400 K in 9 ps and then to 100 K, and relaxed it. r²SCAN at 500 eV (PAW, Γ point, dipole correction) then relaxed it for up to 12 steps, towards 0.12 eV/Å. Atoms tagged 0 stayed where the potentials put them, and those tagged 2 moved as one body. The undoped stacks' and crystalline oxides' values were calculated beforehand in the DFT code, with the same PAW files. A threshold shift is the vacuum step of a blank, which is the same stack with a layer of HfO₂, less this stack's.", "check_against_measurements": "This method missed its check: for six elements, differences between mean shifts were 0.32 V off, where 0.25 was allowed and predicting no change gives 0.44. That supports a large change's direction, and not its size. The other quantities are unchecked. No measured shift was compared for Mo. No measured shift was compared for Nb.", "limits": "There is no silicon channel, gate metal or fixed charge, and the layer was put at the interface by hand. The potentials have no explicit long-range electrostatics. PET-MAD's energies favour large dipoles more than r²SCAN's do, so it probably exaggerates differences between layers. The slab's free faces can set its gap. The melt's height is fixed by an assumed volume for each oxide, which the added thickness mostly repeats.", "note": "This is one small glass. Its step scatters from glass to glass by 0.6 to 1.2 V, depending on the layer, so only the mean of many is a prediction. A state's shares are as the DFT code divides it among the atoms, and another division would give other shares.", "zero_of_the_shifts": "The blank only adds HfO₂ to HfO₂, which should shift nothing, yet its vacuum step lies 0.26 ± 0.05 V from that of the stack with no layer, for an unknown cause. So the zero of these shifts is unsure by about that much, and those from the blank were mostly more negative than the measured ones. This layer's mean shift is negative from the blank and positive from the stack with no layer, so the calculation doesn't show which way it moves a threshold.", "threshold_shift_of_all_cells_V": {"mean": -0.178, "standard_error": 0.065, "cells": 124, "mean_from_the_stack_with_no_layer": 0.084}, "r2SCAN": {"vacuum_step_hafnia_less_silica_eV": -0.39, "slab_gap_eV": 2.445, "highest_filled_state_shares": {"Si": 0.0, "O": 0.96, "Hf": 0.04, "Mo": 0.0, "Nb": 0.0}, "lowest_empty_state_shares": {"Si": 0.01, "O": 0.37, "Hf": 0.03, "Mo": 0.56, "Nb": 0.03}, "threshold_shift_V": -1.089, "largest_force_left_eV_per_angstrom": 0.086, "dopants": {"Mo": {"effective_coordination_number": 3.85, "oxygen_bond_angstrom": 1.78, "share_of_its_oxygens_on_Si": 0.22, "share_of_its_oxygens_on_Hf": 0.33}, "Nb": {"effective_coordination_number": 4.83, "oxygen_bond_angstrom": 1.926, "share_of_its_oxygens_on_Si": 0.28, "share_of_its_oxygens_on_Hf": 0.4}}, "Si_O_Si_bridges": 43, "oxygens_on_one_Si": 9, "O_O_bonds": 0}, "structure_from_the_learned_potentials": {"cell_angstrom": [10.5, 10.5, 30.0], "elements": "Si O Si O O O O O O Si O O Si O O O Si O O O Si O O O Si O O O O O Si O Si Si Si Si Si Si O O O O O Si Si O O O Si O O Si O Si Si O O Si O Si O O O O Si O O O O O Si O O Hf O O O O O O O O Hf Hf O Hf O O Hf O O O O O O O O O Hf Hf Hf Hf Hf Hf Hf O Hf O O O O O Hf Hf Hf Hf O O O Hf O O O Hf O O O Hf O O O O O Hf Hf O O O O Hf O Hf O O O O O O O Mo O Nb O O O O O Nb O O O Nb Nb O Nb O Mo O O Nb O O O", "tags": "00101001100001000111111100000101000011100011011011010110011001000110111021122122111211212121211222121211122111121121221122221122221212211212122111111111111111111111111111111", "positions_angstrom": [[4.132, 8.754, 5.88], [2.688, 8.373, 5.178], [10.225, 9.694, 12.193], [7.721, 10.191, 6.241], [9.741, 8.357, 11.442], [3.812, 10.216, 6.488], [1.936, 1.716, 5.998], [4.738, 2.166, 10.158], [4.619, 10.151, 15.362], [5.612, 3.394, 6.592], [0.353, 2.418, 8.088], [10.269, 0.332, 6.594], [8.254, 7.881, 8.415], [9.741, 2.829, 10.264], [8.756, 3.938, 7.85], [3.432, 5.638, 8.298], [9.342, 2.672, 8.681], [2.431, 1.752, 10.927], [1.451, 4.383, 11.786], [5.138, 6.296, 12.694], [4.173, 8.831, 10.788], [5.287, 4.754, 10.506], [8.594, 2.729, 12.604], [1.267, 6.177, 9.733], [0.407, 1.832, 6.55], [3.043, 1.366, 8.267], [9.001, 9.326, 8.398], [4.945, 4.82, 6.168], [0.233, 7.231, 5.499], [1.312, 9.803, 11.964], [9.237, 6.753, 5.938], [3.288, 7.757, 9.98], [8.638, 3.799, 6.223], [2.546, 6.866, 8.923], [3.883, 5.871, 6.743], [1.753, 7.31, 6.025], [0.659, 5.371, 10.938], [7.076, 2.613, 12.11], [4.004, 10.217, 10.019], [9.83, 2.774, 5.722], [2.514, 5.866, 5.848], [5.71, 3.415, 8.196], [9.494, 0.465, 11.52], [5.117, 4.771, 12.143], [7.04, 8.724, 6.022], [6.091, 8.847, 13.437], [6.561, 5.49, 17.286], [8.46, 1.379, 8.203], [5.714, 3.359, 9.779], [5.27, 1.842, 14.44], [4.424, 7.41, 6.768], [8.753, 7.116, 11.259], [5.634, 8.903, 5.218], [6.094, 7.596, 12.418], [9.753, 2.063, 11.726], [9.16, 6.843, 7.561], [8.917, 5.226, 5.51], [3.488, 1.238, 9.822], [8.033, 7.219, 9.834], [3.354, 1.25, 6.699], [6.888, 8.104, 7.543], [9.679, 5.764, 11.311], [7.098, 3.296, 5.926], [4.581, 2.198, 6.187], [8.854, 0.055, 7.353], [3.792, 3.918, 12.478], [7.099, 2.882, 10.478], [1.863, 7.658, 7.645], [7.608, 7.014, 12.35], [3.658, 8.951, 12.316], [2.502, 9.785, 13.056], [8.114, 7.74, 5.275], [9.192, 1.583, 24.768], [4.23, 3.446, 20.737], [5.365, 8.656, 20.988], [6.383, 1.581, 24.818], [9.193, 5.085, 24.766], [8.122, 8.608, 21.205], [1.453, 3.332, 23.006], [3.949, 8.582, 24.769], [9.455, 8.808, 16.305], [8.101, 6.85, 19.284], [1.567, 8.357, 19.277], [10.488, 10.33, 24.395], [9.268, 3.962, 16.125], [1.75, 1.658, 19.358], [3.944, 1.588, 24.764], [5.32, 5.176, 20.899], [7.821, 1.583, 23.295], [8.015, 5.041, 21.167], [3.984, 6.831, 22.809], [2.49, 0.413, 16.382], [9.199, 8.584, 24.768], [0.352, 6.703, 19.06], [5.853, 10.322, 19.12], [3.94, 5.086, 24.77], [6.382, 5.081, 24.819], [3.978, 3.339, 22.809], [6.888, 8.587, 19.583], [5.238, 6.832, 24.395], [8.294, 10.37, 17.086], [2.572, 5.083, 23.293], [6.786, 5.231, 19.422], [9.502, 6.78, 20.68], [4.208, 6.926, 20.663], [6.704, 3.332, 23.005], [10.49, 6.832, 24.39], [3.381, 9.029, 18.249], [0.016, 6.862, 14.64], [8.211, 1.534, 21.169], [5.613, 3.502, 19.076], [9.23, 3.331, 22.811], [1.556, 5.053, 19.531], [9.26, 3.238, 20.75], [7.82, 5.083, 23.294], [4.285, 10.402, 20.654], [9.232, 10.331, 22.811], [1.134, 5.083, 24.816], [2.837, 6.628, 19.196], [9.64, 10.352, 20.68], [1.133, 1.581, 24.822], [6.39, 8.584, 24.82], [6.707, 10.331, 23.003], [5.233, 3.333, 24.393], [4.54, 2.233, 16.963], [7.254, 1.604, 17.637], [6.708, 6.834, 23.008], [5.24, 10.331, 24.393], [1.457, 10.333, 23.006], [3.983, 10.329, 22.812], [0.909, 10.302, 19.178], [9.233, 6.834, 22.808], [2.548, 2.896, 14.593], [2.576, 8.584, 23.295], [2.569, 1.583, 23.296], [2.756, 1.549, 21.171], [0.064, 4.917, 20.857], [1.459, 6.834, 23.001], [5.606, 6.984, 19.139], [10.484, 3.331, 24.395], [0.144, 1.713, 20.659], [7.825, 8.583, 23.296], [1.14, 8.581, 24.818], [2.816, 8.653, 20.968], [7.552, 0.147, 15.166], [8.301, 3.75, 18.988], [0.53, 2.199, 12.686], [6.597, 1.087, 12.431], [6.968, 8.587, 17.339], [6.233, 7.076, 16.555], [2.107, 8.985, 14.428], [3.23, 9.098, 16.459], [10.044, 9.505, 13.797], [5.665, 8.239, 10.964], [1.478, 8.247, 16.718], [7.006, 6.939, 15.076], [6.309, 3.872, 12.772], [5.531, 1.683, 18.526], [5.312, 1.687, 20.698], [2.774, 5.093, 21.206], [3.621, 0.91, 18.935], [3.673, 1.606, 15.43], [9.29, 2.937, 17.482], [9.778, 1.163, 16.964], [2.351, 2.693, 12.657], [0.43, 3.304, 18.553], [0.263, 8.414, 15.2], [2.845, 3.472, 19.243], [4.492, 7.531, 16.186], [6.132, 0.158, 14.074], [2.971, 0.803, 13.386], [0.129, 8.514, 20.814], [8.56, 9.915, 19.041]]}, "structure_after_r2SCAN": {"cell_angstrom": [10.5, 10.5, 30.0], "elements": "Si O Si O O O O O O Si O O Si O O O Si O O O Si O O O Si O O O O O Si O Si Si Si Si Si Si O O O O O Si Si O O O Si O O Si O Si Si O O Si O Si O O O O Si O O O O O Si O O Hf O O O O O O O O Hf Hf O Hf O O Hf O O O O O O O O O Hf Hf Hf Hf Hf Hf Hf O Hf O O O O O Hf Hf Hf Hf O O O Hf O O O Hf O O O Hf O O O O O Hf Hf O O O O Hf O Hf O O O O O O O Mo O Nb O O O O O Nb O O O Nb Nb O Nb O Mo O O Nb O O O", "tags": "00101001100001000111111100000101000011100011011011010110011001000110111021122122111211212121211222121211122111121121221122221122221212211212122111111111111111111111111111111", "positions_angstrom": [[4.132, 8.754, 5.88], [2.688, 8.373, 5.178], [10.028, 9.805, 12.218], [7.721, 10.191, 6.241], [9.545, 8.451, 11.506], [3.812, 10.216, 6.488], [1.936, 1.716, 5.998], [4.632, 2.257, 10.17], [4.347, 10.301, 15.425], [5.612, 3.394, 6.592], [0.353, 2.418, 8.088], [10.269, 0.332, 6.594], [8.254, 7.881, 8.415], [9.663, 2.886, 10.261], [8.756, 3.938, 7.85], [3.432, 5.638, 8.298], [9.342, 2.672, 8.681], [2.298, 1.817, 10.877], [1.274, 4.428, 11.838], [4.991, 6.357, 12.707], [4.047, 8.884, 10.851], [5.231, 4.824, 10.495], [8.474, 2.797, 12.621], [1.274, 6.173, 9.747], [0.407, 1.832, 6.55], [3.043, 1.366, 8.267], [9.001, 9.326, 8.398], [4.945, 4.82, 6.168], [0.233, 7.231, 5.499], [1.115, 9.88, 11.99], [9.237, 6.753, 5.938], [3.25, 7.808, 9.955], [8.638, 3.799, 6.223], [2.546, 6.866, 8.923], [3.883, 5.871, 6.743], [1.753, 7.31, 6.025], [0.568, 5.438, 10.944], [6.945, 2.679, 12.153], [3.922, 10.287, 10.11], [9.83, 2.774, 5.722], [2.514, 5.866, 5.848], [5.71, 3.415, 8.196], [9.308, 0.546, 11.479], [4.997, 4.838, 12.131], [7.04, 8.724, 6.022], [5.904, 8.939, 13.477], [6.249, 5.786, 17.437], [8.46, 1.379, 8.203], [5.646, 3.414, 9.786], [5.043, 1.983, 14.49], [4.424, 7.41, 6.768], [8.612, 7.182, 11.296], [5.634, 8.903, 5.218], [5.954, 7.667, 12.486], [9.614, 2.125, 11.725], [9.16, 6.843, 7.561], [8.917, 5.226, 5.51], [3.41, 1.295, 9.842], [7.955, 7.254, 9.835], [3.354, 1.25, 6.699], [6.888, 8.104, 7.543], [9.605, 5.878, 11.306], [7.098, 3.296, 5.926], [4.581, 2.198, 6.187], [8.854, 0.055, 7.353], [3.662, 3.982, 12.407], [7.003, 2.916, 10.516], [1.863, 7.658, 7.645], [7.458, 7.054, 12.378], [3.427, 8.953, 12.346], [2.304, 9.854, 13.085], [8.114, 7.74, 5.275], [8.818, 1.959, 24.895], [3.853, 3.808, 20.865], [4.995, 9.008, 21.111], [6.009, 1.956, 24.945], [8.819, 5.461, 24.893], [7.754, 8.982, 21.324], [1.079, 3.708, 23.134], [3.574, 8.957, 24.896], [9.166, 9.175, 16.385], [7.736, 7.201, 19.416], [1.2, 8.738, 19.438], [10.113, 10.706, 24.522], [8.861, 4.331, 16.262], [1.376, 2.023, 19.5], [3.569, 1.964, 24.891], [4.953, 5.526, 21.026], [7.447, 1.958, 23.422], [7.652, 5.406, 21.291], [3.61, 7.207, 22.936], [2.185, 0.597, 16.357], [8.825, 8.959, 24.896], [-0.017, 7.096, 19.208], [5.488, 10.683, 19.272], [3.566, 5.461, 24.897], [6.008, 5.457, 24.946], [3.604, 3.714, 22.936], [6.517, 8.938, 19.706], [4.863, 7.208, 24.522], [7.963, 10.708, 17.2], [2.198, 5.459, 23.42], [6.42, 5.57, 19.564], [9.133, 7.155, 20.814], [3.844, 7.28, 20.785], [6.329, 3.708, 23.133], [10.116, 7.208, 24.518], [3.032, 9.34, 18.323], [-0.366, 7.114, 14.786], [7.842, 1.903, 21.287], [5.215, 3.846, 19.175], [8.855, 3.707, 22.939], [1.182, 5.426, 19.656], [8.897, 3.602, 20.882], [7.446, 5.458, 23.422], [3.928, 10.763, 20.794], [8.858, 10.706, 22.938], [0.76, 5.458, 24.943], [2.465, 6.997, 19.33], [9.261, 10.723, 20.813], [0.759, 1.957, 24.949], [6.016, 8.959, 24.948], [6.333, 10.707, 23.13], [4.859, 3.708, 24.52], [4.188, 2.474, 17.007], [6.867, 1.91, 17.73], [6.334, 7.209, 23.135], [4.866, 10.706, 24.52], [1.082, 10.708, 23.134], [3.609, 10.705, 22.939], [0.539, 10.67, 19.284], [8.859, 7.209, 22.936], [2.344, 3.007, 14.536], [2.202, 8.959, 23.422], [2.195, 1.958, 23.423], [2.393, 1.911, 21.292], [-0.304, 5.287, 20.978], [1.085, 7.21, 23.128], [5.24, 7.325, 19.258], [10.109, 3.707, 24.522], [-0.221, 2.075, 20.796], [7.451, 8.958, 23.423], [0.766, 8.956, 24.945], [2.455, 9.037, 21.084], [7.242, 0.315, 15.258], [7.909, 4.076, 19.126], [0.406, 2.207, 12.664], [6.413, 1.187, 12.506], [6.617, 8.909, 17.471], [5.924, 7.367, 16.706], [1.841, 9.12, 14.468], [2.91, 9.29, 16.537], [9.8, 9.722, 13.822], [5.544, 8.319, 11.032], [1.16, 8.456, 16.774], [6.71, 7.217, 15.232], [6.184, 3.954, 12.784], [5.149, 2.019, 18.647], [4.942, 2.051, 20.81], [2.406, 5.468, 21.325], [3.248, 1.252, 19.041], [3.438, 1.761, 15.473], [8.899, 3.289, 17.602], [9.405, 1.529, 17.054], [2.217, 2.747, 12.621], [0.042, 3.659, 18.681], [-0.051, 8.672, 15.287], [2.464, 3.832, 19.38], [4.167, 7.722, 16.315], [5.86, 0.27, 14.135], [2.845, 0.866, 13.355], [-0.237, 8.898, 20.959], [8.2, 10.263, 19.155]]}, "run_times": ["melt and quench of 2 cells with the learned potential PET-MAD, 64 runs (173 atoms): 2,499 to 8,274 s each on 4 vCPUs (AMD EPYC, Intel Xeon).", "r²SCAN relaxation, 127 runs (173 atoms): 129 to 1,338 s each on 16 vCPUs (AMD EPYC, Intel Xeon).", "HSE06 single point, 4 runs (173 atoms): 445 to 1,099 s each on 16 vCPUs (AMD EPYC, Intel Xeon)."]}